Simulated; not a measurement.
{"material": "amorphous SiO₂/largely crystalline HfO₂ with an oxide layer of U, at 10.9×10¹⁴ cations/cm²", "family": "thinner and thicker dipole layers between amorphous silica and largely crystalline hafnia", "design": {"dopant": "U", "codopant": null, "share": 50, "cations": 12}, "added_cations_1e14_per_cm2": {"U": 10.88}, "method": "Learned potentials made this structure. NEP89 quenched the two films, and PET-MAD relaxed them, and then, with every mass set to 25 u, melted the middle of the stack at 5000 K, held it at 3200 K for 4.5 ps, cooled it to 1400 K in 9 ps and then to 100 K, and relaxed it. r²SCAN at 500 eV (PAW, Γ point, dipole correction) then relaxed it for up to 12 steps, towards 0.12 eV/Å. Atoms tagged 0 stayed where the potentials put them, and those tagged 2 moved as one body. The undoped stacks' and crystalline oxides' values were calculated beforehand in the DFT code, with the same PAW files. A threshold shift is the vacuum step of a blank, which is the same stack with a layer of HfO₂, less this stack's. The blank's layer has as many cations as this one. What HSE06 adds to the blank is taken from a blank with eight. No cell was tested for whether bonds still join the silica to the hafnia.", "check_against_measurements": "At this dose the method failed its check. With La, Al and Y, mean shifts from the blank were 0.37 V off, where predicting no shift gives 0.29, though the three came out in the measured order. From the stack with no layer, which wasn't the check's zero, they were 0.20 V off. The measured values were interpolated or scaled from other doses, and the other elements and quantities are unchecked at this one. No measured shift was compared for U.", "limits": "There is no silicon channel, gate metal or fixed charge, and the layer was put at the interface by hand. The potentials have no explicit long-range electrostatics. PET-MAD's energies favour large dipoles more than r²SCAN's do, so it probably exaggerates differences between layers. The slab's free faces can set its gap. The melt's height is fixed by an assumed volume for each oxide, which the added thickness mostly repeats.", "note": "This is one small glass. Its step scatters from glass to glass by 0.6 to 1.2 V, depending on the layer, so only the mean of many is a prediction. A state's shares are as the DFT code divides it among the atoms, and another division would give other shares.", "zero_of_the_shifts": "The blank only adds HfO₂ to HfO₂, which should shift nothing, yet its vacuum step lies 0.41 ± 0.05 V from that of the stack with no layer, for an unknown cause. So the zero of these shifts is unsure by about that much, and those from the blank were mostly more negative than the measured ones. This layer's mean shift is negative from the blank and positive from the stack with no layer, so the calculation doesn't show which way it moves a threshold.", "threshold_shift_of_all_cells_V": {"mean": -0.301, "standard_error": 0.068, "cells": 117, "mean_from_the_stack_with_no_layer": 0.096}, "r2SCAN": {"vacuum_step_hafnia_less_silica_eV": -1.813, "slab_gap_eV": 1.571, "highest_filled_state_shares": {"O": 0.81, "Si": 0.01, "Hf": 0.0, "U": 0.18}, "lowest_empty_state_shares": {"O": 0.13, "Si": 0.0, "Hf": 0.0, "U": 0.87}, "threshold_shift_V": 0.02, "largest_force_left_eV_per_angstrom": 0.106, "dopants": {"U": {"effective_coordination_number": 4.19, "oxygen_bond_angstrom": 1.985, "share_of_its_oxygens_on_Si": 0.18, "share_of_its_oxygens_on_Hf": 0.27}}, "Si_O_Si_bridges": 44, "oxygens_on_one_Si": 8, "O_O_bonds": 0}, "structure_from_the_learned_potentials": {"cell_angstrom": [10.5, 10.5, 33.0], "elements": "O O O O O O Si Si Si O O O Si O Si Si Si Si O O O O O Si O O O Si O O Si O O O Si O O O Si O O Si O O O O O Si Si O Si O O O O O Si O O Si O Si O Si Si Si O O Si O O O O Hf Hf O Hf Hf O O Hf O O O Hf O O O O O O O Hf O Hf O O O O O Hf Hf O O O Hf Hf Hf O Hf O Hf O O O Hf O Hf O O O O O Hf O O O O O Hf O O Hf O Hf O O O Hf O O Hf Hf O O O O O U U O O O O O U O O O O O U O U U O O O O O O O O O O O O U O O O U O O O O U O U U U O", "tags": "110011000000110100011000011101011011011011000001000010111000010101010111122221121222212121222121212221222112111121121212212111122212111111112212111111111111111111111111111111111111111111111111", "positions_angstrom": [[0.813, 5.595, 11.564], [3.411, 5.694, 11.0], [2.245, 6.961, 6.158], [9.739, 0.756, 5.371], [10.442, 9.624, 13.546], [4.051, 8.031, 10.338], [4.377, 3.445, 6.939], [8.325, 4.834, 6.719], [2.793, 5.748, 7.086], [3.972, 4.904, 6.307], [1.731, 2.239, 9.009], [9.006, 8.667, 5.699], [1.532, 9.418, 13.781], [1.202, 1.132, 11.238], [6.05, 4.673, 8.947], [6.865, 0.075, 11.816], [5.438, 9.182, 6.775], [8.047, 7.608, 6.496], [8.058, 1.578, 7.142], [2.305, 3.45, 11.369], [1.82, 7.954, 14.44], [2.16, 9.079, 7.908], [0.265, 2.458, 6.948], [9.608, 6.411, 8.73], [4.755, 3.789, 8.499], [6.896, 3.592, 9.814], [2.562, 5.02, 13.455], [8.996, 10.316, 13.683], [3.973, 8.956, 6.1], [7.432, 1.2, 10.772], [6.451, 1.424, 7.02], [5.853, 9.695, 10.935], [0.609, 3.114, 13.763], [10.213, 9.863, 7.578], [9.924, 4.816, 11.184], [10.378, 3.43, 10.426], [1.187, 9.284, 5.501], [5.62, 6.031, 9.648], [4.905, 1.97, 12.676], [9.506, 5.06, 7.832], [9.241, 5.931, 10.214], [2.272, 4.995, 11.866], [5.422, 9.258, 8.418], [1.712, 4.614, 7.558], [3.032, 2.526, 6.825], [6.487, 8.022, 6.369], [5.645, 2.652, 6.307], [4.08, 6.54, 9.834], [9.346, 2.083, 6.282], [3.34, 6.514, 8.398], [2.411, 8.58, 6.372], [6.914, 4.845, 7.566], [5.99, 0.811, 12.996], [8.411, 7.38, 8.105], [8.956, 4.399, 12.38], [0.822, 9.446, 10.036], [1.246, 2.563, 10.52], [0.404, 7.352, 8.502], [8.251, 6.157, 5.782], [1.647, 2.975, 7.58], [6.047, 0.08, 6.216], [1.956, 10.23, 10.915], [5.942, 1.275, 8.552], [6.317, 2.079, 9.993], [10.173, 9.781, 5.957], [4.676, 9.432, 9.875], [8.738, 3.546, 5.798], [3.389, 10.426, 10.116], [0.667, 8.96, 8.522], [5.072, 2.254, 11.067], [6.505, 1.5, 16.405], [9.073, 8.938, 20.134], [8.964, 3.441, 20.038], [2.037, 4.315, 26.097], [9.034, 4.309, 26.103], [0.285, 0.174, 25.805], [0.29, 6.898, 27.198], [7.234, 7.872, 23.514], [5.561, 6.723, 23.793], [7.288, 5.424, 25.818], [9.043, 5.381, 22.056], [7.288, 0.175, 25.812], [5.54, 5.755, 27.629], [0.27, 2.895, 25.614], [3.786, 1.646, 27.198], [0.398, 6.385, 21.972], [2.035, 0.506, 27.615], [7.756, 9.428, 17.901], [5.534, 2.943, 27.582], [5.096, 1.834, 20.678], [2.045, 8.198, 27.561], [3.804, 8.148, 25.609], [0.282, 1.647, 27.197], [7.361, 4.005, 17.906], [3.795, 6.901, 27.197], [5.11, 4.785, 16.092], [9.041, 8.196, 27.575], [7.188, 6.541, 21.822], [2.041, 5.759, 27.621], [2.029, 2.945, 27.564], [5.541, 9.56, 26.093], [0.361, 7.808, 23.492], [9.037, 0.5, 27.623], [3.79, 0.175, 25.803], [5.545, 8.197, 27.573], [8.946, 10.452, 22.343], [5.555, 5.216, 22.336], [5.54, 4.31, 26.106], [1.967, 4.001, 23.92], [1.781, 0.104, 22.14], [2.139, 2.077, 21.174], [5.575, 0.052, 22.148], [5.532, 0.5, 27.62], [2.131, 0.006, 14.802], [3.703, 0.616, 22.547], [7.284, 1.647, 27.205], [5.613, 9.326, 23.944], [9.036, 9.56, 26.096], [2.12, 9.222, 23.819], [9.043, 5.753, 27.627], [3.794, 2.896, 25.616], [8.384, 9.973, 15.138], [3.792, 5.422, 25.813], [2.064, 5.224, 22.267], [0.18, 9.273, 22.148], [9.014, 1.445, 23.796], [9.075, 4.071, 23.912], [9.028, 2.944, 27.58], [7.282, 2.893, 25.62], [2.039, 9.564, 26.089], [4.346, 8.773, 21.811], [0.287, 5.421, 25.812], [3.824, 7.816, 23.488], [5.622, 4.47, 20.277], [0.171, 2.663, 23.519], [9.012, 6.769, 23.565], [1.141, 2.027, 16.089], [2.22, 9.457, 12.306], [3.671, 2.362, 23.598], [4.98, 2.912, 18.349], [0.284, 8.146, 25.612], [7.293, 6.9, 27.204], [7.308, 2.629, 23.516], [7.294, 8.145, 25.614], [5.382, 9.94, 19.878], [2.267, 4.455, 20.184], [10.372, 5.811, 14.089], [0.165, 10.096, 16.956], [1.991, 0.61, 16.895], [7.597, 7.978, 19.765], [9.552, 4.678, 16.138], [2.859, 7.344, 19.317], [8.17, 6.844, 17.758], [3.806, 6.265, 21.989], [7.529, 1.414, 18.974], [2.748, 2.917, 14.45], [5.924, 7.333, 19.371], [2.326, 4.248, 15.805], [7.475, 3.631, 14.682], [10.174, 1.266, 18.854], [0.295, 4.148, 18.4], [0.368, 2.631, 19.946], [7.259, 9.165, 21.899], [3.645, 3.036, 19.993], [5.82, 3.18, 16.263], [0.678, 6.616, 17.036], [7.373, 1.234, 21.848], [5.654, 4.065, 23.999], [3.743, 1.974, 15.963], [9.016, 1.428, 13.474], [8.968, 6.084, 20.017], [3.137, 9.796, 17.609], [1.773, 1.466, 23.784], [2.385, 9.956, 20.334], [3.328, 1.575, 13.006], [10.444, 1.265, 21.737], [2.264, 2.139, 18.683], [9.313, 5.352, 17.992], [9.133, 1.928, 16.209], [5.601, 1.544, 23.663], [4.944, 3.149, 13.816], [8.634, 0.35, 17.046], [0.236, 3.909, 21.86], [8.898, 9.278, 23.985], [3.886, 3.758, 22.148], [8.04, 9.723, 12.493], [3.908, 8.754, 19.641], [2.09, 6.702, 23.764], [1.238, 6.126, 15.272], [9.268, 3.372, 14.243], [6.876, 2.987, 19.715], [7.352, 3.979, 22.006]]}, "structure_after_r2SCAN": {"cell_angstrom": [10.5, 10.5, 33.0], "elements": "O O O O O O Si Si Si O O O Si O Si Si Si Si O O O O O Si O O O Si O O Si O O O Si O O O Si O O Si O O O O O Si Si O Si O O O O O Si O O Si O Si O Si Si Si O O Si O O O O Hf Hf O Hf Hf O O Hf O O O Hf O O O O O O O Hf O Hf O O O O O Hf Hf O O O Hf Hf Hf O Hf O Hf O O O Hf O Hf O O O O O Hf O O O O O Hf O O Hf O Hf O O O Hf O O Hf Hf O O O O O U U O O O O O U O O O O O U O U U O O O O O O O O O O O O U O O O U O O O O U O U U U O", "tags": "110011000000110100011000011101011011011011000001000010111000010101010111122221121222212121222121212221222112111121121212212111122212111111112212111111111111111111111111111111111111111111111111", "positions_angstrom": [[0.832, 5.539, 11.526], [3.437, 5.697, 10.986], [2.245, 6.961, 6.158], [9.739, 0.756, 5.371], [10.595, 9.669, 13.521], [4.074, 8.032, 10.342], [4.377, 3.445, 6.939], [8.325, 4.834, 6.719], [2.793, 5.748, 7.086], [3.972, 4.904, 6.307], [1.731, 2.239, 9.009], [9.006, 8.667, 5.699], [1.655, 9.308, 13.761], [1.269, 1.106, 11.266], [6.05, 4.673, 8.947], [6.912, 0.063, 11.812], [5.438, 9.182, 6.775], [8.047, 7.608, 6.496], [8.058, 1.578, 7.142], [2.35, 3.431, 11.31], [1.753, 7.801, 14.39], [2.16, 9.079, 7.908], [0.265, 2.458, 6.948], [9.608, 6.411, 8.73], [4.755, 3.789, 8.499], [6.899, 3.589, 9.816], [2.622, 5.004, 13.406], [9.113, 10.272, 13.677], [3.973, 8.956, 6.1], [7.454, 1.199, 10.77], [6.451, 1.424, 7.02], [5.903, 9.672, 10.939], [0.727, 3.183, 13.76], [10.213, 9.863, 7.578], [9.937, 4.77, 11.154], [10.384, 3.368, 10.432], [1.187, 9.284, 5.501], [5.637, 6.037, 9.643], [4.986, 1.996, 12.68], [9.506, 5.06, 7.832], [9.246, 5.898, 10.21], [2.301, 4.963, 11.812], [5.422, 9.258, 8.418], [1.712, 4.614, 7.558], [3.032, 2.526, 6.825], [6.487, 8.022, 6.369], [5.645, 2.652, 6.307], [4.099, 6.547, 9.819], [9.346, 2.083, 6.282], [3.34, 6.514, 8.398], [2.411, 8.58, 6.372], [6.914, 4.845, 7.566], [6.031, 0.798, 12.996], [8.411, 7.38, 8.105], [8.981, 4.313, 12.363], [0.852, 9.436, 10.044], [1.27, 2.527, 10.52], [0.404, 7.352, 8.502], [8.251, 6.157, 5.782], [1.647, 2.975, 7.58], [6.047, 0.08, 6.216], [2.007, 10.202, 10.912], [5.942, 1.275, 8.552], [6.331, 2.072, 9.982], [10.173, 9.781, 5.957], [4.711, 9.425, 9.88], [8.738, 3.546, 5.798], [3.432, 10.429, 10.117], [0.667, 8.96, 8.522], [5.093, 2.236, 11.07], [6.806, 1.247, 16.374], [9.467, 8.756, 20.113], [9.363, 3.318, 19.961], [2.404, 4.121, 26.116], [9.401, 4.115, 26.122], [0.652, -0.02, 25.825], [0.657, 6.705, 27.218], [7.589, 7.69, 23.544], [5.921, 6.528, 23.821], [7.655, 5.23, 25.838], [9.405, 5.219, 22.127], [7.655, -0.019, 25.832], [5.906, 5.561, 27.649], [0.636, 2.702, 25.634], [4.153, 1.452, 27.217], [0.761, 6.178, 22.024], [2.402, 0.312, 27.635], [8.145, 9.186, 17.887], [5.901, 2.749, 27.602], [5.443, 1.678, 20.753], [2.412, 8.005, 27.581], [4.171, 7.954, 25.629], [0.648, 1.453, 27.217], [7.726, 3.755, 17.964], [4.162, 6.707, 27.217], [5.325, 4.519, 16.287], [9.408, 8.002, 27.595], [7.556, 6.34, 21.884], [2.408, 5.565, 27.641], [2.396, 2.752, 27.584], [5.907, 9.367, 26.113], [0.741, 7.61, 23.53], [9.404, 0.307, 27.642], [4.157, -0.019, 25.823], [5.912, 8.003, 27.592], [9.317, 10.254, 22.36], [5.922, 5.035, 22.349], [5.907, 4.116, 26.125], [2.319, 3.805, 23.949], [2.16, -0.115, 22.159], [2.547, 1.844, 21.118], [5.924, -0.143, 22.129], [5.899, 0.306, 27.64], [2.424, -0.288, 14.859], [4.07, 0.403, 22.602], [7.651, 1.453, 27.224], [5.97, 9.126, 23.938], [9.403, 9.366, 26.115], [2.489, 9.024, 23.83], [9.41, 5.559, 27.646], [4.161, 2.702, 25.636], [8.584, 9.852, 15.15], [4.159, 5.229, 25.832], [2.455, 5.039, 22.32], [0.541, 9.072, 22.183], [9.38, 1.254, 23.806], [9.438, 3.889, 23.918], [9.395, 2.75, 27.6], [7.649, 2.7, 25.639], [2.405, 9.371, 26.109], [4.703, 8.581, 21.779], [0.654, 5.228, 25.832], [4.206, 7.64, 23.498], [5.957, 4.252, 20.283], [0.537, 2.462, 23.554], [9.38, 6.595, 23.618], [1.5, 1.951, 15.957], [2.327, 9.41, 12.289], [4.052, 2.158, 23.625], [5.42, 2.565, 18.419], [0.651, 7.952, 25.632], [7.66, 6.707, 27.224], [7.673, 2.437, 23.533], [7.661, 7.951, 25.634], [5.806, 9.756, 19.884], [2.628, 4.296, 20.23], [10.299, 5.891, 13.896], [0.451, 10.027, 16.872], [2.354, 0.54, 16.811], [7.962, 7.836, 19.781], [10.015, 4.642, 16.053], [3.2, 7.224, 19.344], [8.468, 6.535, 17.808], [4.183, 6.078, 22.02], [7.908, 1.159, 19.024], [3.0, 3.145, 14.531], [6.29, 7.154, 19.437], [2.544, 4.407, 15.845], [7.657, 3.615, 14.753], [10.622, 1.095, 18.901], [0.672, 4.069, 18.418], [0.78, 2.444, 20.012], [7.643, 8.978, 21.9], [4.036, 2.91, 19.957], [6.099, 2.927, 16.307], [0.773, 6.598, 17.096], [7.756, 1.066, 21.829], [6.04, 3.867, 23.997], [4.03, 1.972, 15.97], [9.115, 1.393, 13.536], [9.302, 5.959, 20.09], [3.495, 9.77, 17.621], [2.138, 1.279, 23.771], [2.766, 9.764, 20.35], [3.407, 1.712, 13.132], [10.828, 1.066, 21.75], [2.625, 2.094, 18.63], [9.623, 5.11, 18.129], [9.41, 1.81, 16.263], [5.983, 1.345, 23.657], [5.149, 3.216, 13.77], [8.97, 0.186, 17.049], [0.608, 3.695, 21.868], [9.246, 9.102, 24.003], [4.221, 3.572, 22.185], [8.111, 9.737, 12.5], [4.288, 8.608, 19.6], [2.474, 6.511, 23.796], [0.955, 6.106, 15.279], [9.417, 3.346, 14.206], [7.291, 2.732, 19.809], [7.734, 3.766, 21.982]]}, "run_times": ["melt and quench of 2 cells with the learned potential PET-MAD, 64 runs (192 atoms): 3,184 to 7,906 s each on 4 vCPUs (AMD EPYC, Intel Xeon).", "r²SCAN relaxation, 128 runs (192 atoms): 1,016 to 10,690 s each on 16 vCPUs (AMD EPYC, Intel Xeon).", "HSE06 single point, 4 runs (192 atoms): 844 to 1,442 s each on 16 vCPUs (AMD EPYC)."]}